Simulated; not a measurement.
{"formula": "TiMnIr2", "space_group": "P4/mmm", "property": "magnetic moments under pressure", "method": {"name": "r²SCAN, from cells of slightly less and more volume with the shape and atoms relaxed, at 0 K", "program": "dft", "known_error": "In our tests of r²SCAN on three strongly magnetic metals, the net moment's fall with pressure was within 12% of the measured one in two of them, but three times too small in YFe₂, and in 29 crystals whose d ln m/d ln V was 1 or more, another meta-GGA found no magnetic order in half, and typically differed by a factor of two in the rest."}, "notes": ["The values leave out spin–orbit coupling.", "The remaining notes are on the crystal's structure and ground state.", "r²SCAN can give a metal moments that are too large, or that the real one lacks, and can choose the wrong order."], "caution": "The crystal's structure or ground state is in some doubt; see the notes after the results.", "structure": {"cell": {"a": 4.059, "c": 3.473}, "sites": [["Ti", "1a", 0, 0, 0], ["Mn", "1c", 0.5, 0.5, 0], ["Ir", "2e", 0, 0.5, 0.5]], "relaxed_in": "r²SCAN", "starting_structure": "a calculated one from the Open Quantum Materials Database"}, "values": {"log_moment_slope_with_log_volume": 0.71, "hydrostatic_bulk_modulus_GPa": 233}, "ground_state": {"method": "r²SCAN", "program": "dft", "energy_above_hull_meV_per_atom": 0, "magnetic_order": "antiferromagnetic"}, "notes_on_the_results": {"notes": ["With 2% less and more volume (steps of 0.02 in ln V), and the shape and atoms relaxed, in the same magnetic order, the pressure changes by +4.87 and −4.43 GPa, which is a bulk modulus of 233 GPa. Each 1% of volume changes a by 0.40% and c by 0.20%.", "The integral of the spin density's size, which is 1.08 μB per atom, changes by −1.44% when squeezed and by +1.39% when stretched, so d ln m/d ln V is 0.71.", "The remaining notes are on the crystal's structure and ground state.", "In its magnetic order, a distortion strains the crystal by up to 0.2%, which is averaged out in the structure that is given."]}, "run_times": {"this_property": ["r²SCAN relaxation in a fixed cell, 6 runs (8 atoms, 792 k-points, spin-polarised, 1 step): 14 to 21 s each on 16 vCPUs (AMD EPYC), summing to 1.7 min."]}}